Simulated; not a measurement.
{"material": "amorphous Al₅₅Zn₃₅Si₁₀ oxide", "family": "silicate glasses and oxynitrides", "design": {"base": "Al", "second": "Si", "second_percent": 10, "third": "Zn", "third_percent": 35, "fourth": null, "fourth_percent": 0, "nitrogen": 0}, "nominal_atomic_percent": {"Al": 23.16, "O": 57.89, "Si": 4.21, "Zn": 14.74}, "method": "One cell of this glass, which learned potentials quenched from the melt and DFT then relaxed. One cell's values scatter about the glass's. Springs kept the hot anions from pairing. So fast a quench leaves more disorder than a real glass has, and the composition may really crystallise or unmix. VASP then calculated the cells in r²SCAN+rVV10 at one k-point, without spin. A cell counts as relaxed if no force is over 0.15 eV/Å. A learned potential proposes how the ions follow a strain or a field, and directions in which it slides are pinned. That can leave one cell's modulus a fifth too high. The moduli are Voigt's averages, an upper bound. Neighbours are counted within 1.32 times the cation's usual distance to its three nearest anions, and their means are over the cations. The mean bond length averages each kind of bond's median. The formation energy is from the elements' crystals and molecules, whose runs had their own cutoff and k-meshes, with no correction. The electrons' responses are plain r²SCAN's. The spectrum is of independent electrons on a finer mesh, with the empty bands raised by HSE06's shift. Tauc's line is fitted where α is 30,000 to 200,000 per cm, and no gap is given where it ends well below the cells' lowest transitions. The index is at 633 nm, from ε∞ in a finite field, with that spectrum's dispersion.", "check_against_measurements": {"summary": "Against measurements on dense films and bulk glasses of oxides and oxynitrides, this method's mean error, and its root-mean-square error in a change, were: density 1% low and 5% (45 cases); Young's modulus 18% low and 21% (29 cases); index 1% high and 3% (34 cases); dielectric constant κ 3% low and 37% (76 cases); Tauc gap 13% low and 23% (31 cases, and 1 with no value). Over amorphous materials of all sorts, they were 1% high and 2% for 50 bond lengths, and 1% high and 13% for 53 coordination numbers. No formation energy or thermal conductivity was compared.", "properties": {"density": {"bar": "met", "least_change_taken_as_resolved": "12%"}, "Young's modulus": {"bar": "missed, with an error in a change of 21% (23% among films), against a bar of 11% and 64% for predicting no change", "least_change_taken_as_resolved": "26%"}, "refractive index": {"bar": "missed, with an error in a change of 4.1% among films, against a bar of 3.5% and 19% for predicting no change", "least_change_taken_as_resolved": "7%"}, "dielectric constant κ": {"bar": "missed, with an error in a change of 37% (45% among films), against a bar of 15% and 90% for predicting no change", "least_change_taken_as_resolved": "45%"}, "Tauc gap": {"bar": "missed, with an error in a change of 23%, against a bar of 9% and 39% for predicting no change", "least_change_taken_as_resolved": "26%"}, "mean bond length": {"bar": "missed, with an error in a change of 2.7% among films, against a bar of 2% and 22% for predicting no change", "least_change_taken_as_resolved": "4%"}, "mean coordination number": {"bar": "missed, with an error in a change of 13% (15% among films), against a bar of 10% and 69% for predicting no change", "least_change_taken_as_resolved": "17%"}}}, "atoms_in_the_cell": {"Al": 24, "O": 59, "Si": 4, "Zn": 15}, "density_g_per_cm3": 3.745, "youngs_modulus_gpa": 102.042, "mean_coordination": 4.326, "mean_bond_length_angstrom": 1.847, "formation_energy_ev_per_atom": -2.697, "static_dielectric_constant": 11.278, "refractive_index": 1.721, "tauc_gap_ev": 4.107, "bulk_modulus_gpa": 87.689, "shear_modulus_gpa": 39.065, "electronic_dielectric_constant": 2.907, "hse06_gap_between_levels_at_gamma_ev": 4.368, "failures": [], "structure_from_the_learned_potential": {"cubic_cell_side_angstrom": 10.623, "positions_angstrom": {"Al": [[8.22, 8.329, 7.398], [4.123, 0.283, 5.98], [9.258, 3.435, 9.767], [8.207, 1.131, 0.434], [3.474, 8.688, 8.318], [1.867, 8.679, 5.013], [8.82, 6.823, 4.78], [0.515, 4.827, 1.01], [5.71, 0.34, 3.064], [5.833, 7.39, 8.37], [0.295, 8.18, 3.096], [3.543, 4.702, 1.832], [1.735, 0.568, 7.49], [9.658, 6.667, 9.828], [7.116, 6.153, 0.314], [0.941, 2.203, 4.769], [0.74, 1.797, 10.091], [8.609, 1.404, 3.503], [4.542, 4.807, 9.576], [3.424, 1.933, 3.185], [6.638, 7.948, 2.843], [4.445, 7.432, 0.49], [5.105, 1.988, 0.699], [0.635, 8.433, 7.791]], "O": [[0.52, 6.324, 0.028], [0.39, 9.508, 4.259], [9.28, 0.905, 1.992], [2.012, 7.835, 3.43], [3.185, 9.786, 4.944], [8.254, 2.978, 0.588], [1.417, 0.591, 0.523], [1.878, 8.375, 9.058], [7.164, 1.991, 6.243], [3.27, 3.354, 4.275], [9.068, 8.162, 5.875], [10.504, 8.762, 1.43], [9.853, 1.469, 4.784], [10.22, 6.727, 3.744], [0.426, 3.854, 4.849], [0.379, 10.108, 7.331], [7.328, 0.377, 4.208], [4.391, 5.48, 3.135], [5.742, 10.24, 6.255], [8.088, 3.107, 3.319], [6.039, 7.361, 1.245], [1.567, 7.748, 6.485], [0.364, 3.538, 10.43], [1.68, 1.564, 3.314], [6.996, 8.716, 8.595], [5.133, 4.64, 5.569], [3.178, 8.509, 1.11], [5.941, 5.981, 9.529], [5.514, 9.206, 3.176], [4.402, 1.9, 7.025], [4.687, 8.366, 9.612], [3.84, 5.703, 0.365], [7.155, 6.91, 4.128], [8.169, 9.941, 0.254], [7.136, 6.719, 7.263], [3.988, 2.966, 1.734], [8.51, 5.272, 5.652], [4.794, 1.305, 4.381], [3.229, 10.222, 7.517], [3.987, 0.458, 2.246], [8.514, 7.39, 0.337], [3.412, 4.732, 8.214], [1.787, 1.798, 8.718], [9.736, 7.738, 8.423], [4.683, 0.598, 10.209], [8.277, 10.379, 6.808], [9.699, 4.677, 1.959], [5.154, 3.235, 9.993], [1.824, 4.876, 2.13], [8.928, 3.343, 8.031], [8.238, 8.664, 2.615], [6.48, 1.243, 1.649], [1.889, 1.651, 6.132], [4.353, 7.463, 7.358], [9.641, 1.5, 9.778], [8.647, 5.248, 9.706], [2.698, 5.693, 5.172], [7.094, 5.0, 1.602], [7.104, 1.191, 9.431]], "Si": [[3.876, 4.82, 4.511], [8.839, 8.804, 1.154], [7.066, 0.405, 5.87], [8.268, 3.964, 1.914]], "Zn": [[8.222, 5.044, 7.597], [1.103, 5.41, 3.96], [2.937, 6.187, 6.973], [5.4, 1.763, 8.638], [1.504, 7.972, 0.319], [9.878, 10.153, 5.644], [6.315, 10.024, 9.799], [3.564, 9.125, 3.049], [9.182, 3.65, 4.992], [5.489, 2.751, 5.606], [2.844, 3.014, 7.531], [8.443, 1.448, 8.016], [0.526, 0.549, 2.212], [3.18, 10.493, 0.521], [6.47, 5.931, 5.573]]}}, "structure_relaxed_by_dft": {"cubic_cell_side_angstrom": 10.598, "positions_angstrom": {"Al": [[8.199, 8.291, 7.378], [4.111, 0.317, 5.962], [9.253, 3.404, 9.727], [8.183, 1.129, 0.442], [3.476, 8.69, 8.295], [1.871, 8.665, 4.988], [8.793, 6.759, 4.776], [0.527, 4.814, 0.998], [5.703, 0.346, 3.042], [5.819, 7.38, 8.351], [0.292, 8.134, 3.083], [3.535, 4.713, 1.84], [1.729, 0.579, 7.477], [9.633, 6.634, 9.788], [7.082, 6.139, 0.321], [0.936, 2.2, 4.766], [0.754, 1.776, 10.083], [8.592, 1.407, 3.476], [4.519, 4.807, 9.552], [3.417, 1.943, 3.172], [6.618, 7.919, 2.851], [4.432, 7.428, 0.495], [5.094, 1.988, 0.693], [0.626, 8.433, 7.78]], "O": [[0.529, 6.294, 10.594], [0.396, 9.495, 4.214], [9.27, 0.89, 1.977], [2.014, 7.824, 3.41], [3.187, 9.778, 4.93], [8.252, 2.97, 0.582], [1.406, 0.549, 0.528], [1.88, 8.377, 9.032], [7.214, 2.058, 6.127], [3.253, 3.363, 4.26], [9.031, 8.129, 5.85], [10.48, 8.712, 1.415], [9.825, 1.44, 4.774], [10.191, 6.694, 3.742], [0.349, 3.816, 4.928], [0.362, 10.106, 7.328], [7.311, 0.372, 4.169], [4.364, 5.511, 3.148], [5.74, 10.283, 6.252], [8.081, 3.097, 3.316], [6.022, 7.352, 1.244], [1.547, 7.754, 6.464], [0.376, 3.512, 10.41], [1.676, 1.575, 3.304], [6.979, 8.711, 8.56], [5.083, 4.652, 5.587], [3.169, 8.506, 1.097], [5.929, 5.965, 9.506], [5.503, 9.189, 3.172], [4.412, 1.93, 6.991], [4.679, 8.342, 9.588], [3.83, 5.706, 0.37], [7.133, 6.877, 4.127], [8.153, 9.914, 0.241], [7.116, 6.7, 7.259], [3.996, 2.984, 1.736], [8.466, 5.22, 5.658], [4.784, 1.319, 4.35], [3.231, 10.224, 7.502], [3.992, 0.481, 2.219], [8.482, 7.357, 0.312], [3.366, 4.744, 8.21], [1.794, 1.806, 8.706], [9.712, 7.719, 8.396], [4.686, 0.597, 10.169], [8.265, 10.382, 6.78], [9.677, 4.69, 1.928], [5.122, 3.23, 9.96], [1.816, 4.857, 2.138], [8.965, 3.293, 7.966], [8.217, 8.628, 2.603], [6.482, 1.232, 1.62], [1.91, 1.641, 6.11], [4.342, 7.466, 7.328], [9.633, 1.476, 9.764], [8.637, 5.205, 9.647], [2.634, 5.681, 5.171], [7.068, 4.983, 1.602], [7.105, 1.209, 9.393]], "Si": [[3.836, 4.836, 4.516], [8.815, 8.769, 1.139], [7.07, 0.444, 5.831], [8.254, 3.954, 1.92]], "Zn": [[8.21, 5.027, 7.606], [1.025, 5.322, 3.98], [2.904, 6.198, 6.966], [5.398, 1.767, 8.602], [1.501, 7.947, 0.313], [9.847, 10.098, 5.606], [6.306, 10.008, 9.772], [3.559, 9.099, 3.036], [9.071, 3.458, 5.257], [5.487, 2.774, 5.555], [2.838, 3.025, 7.503], [8.51, 1.371, 8.024], [0.533, 0.506, 2.236], [3.181, 10.467, 0.501], [6.438, 5.92, 5.579]]}}, "run_times": ["melt and quench on the learned potential PET-MAD-S 1.6 (with VASP's single points, to correct its pressure), 6 runs (98 to 102 atoms): 5,230 to 8,225 s each on 4 vCPUs (AMD EPYC, Intel Xeon).", "r²SCAN+rVV10 relaxation in VASP, 6 runs (98 to 102 atoms): 459 to 2,076 s each on 16 vCPUs (AMD EPYC, Intel Xeon).", "r²SCAN response to a field in VASP, 4 runs (100 to 102 atoms): 562 to 2,416 s each on 16 vCPUs (AMD EPYC, Intel Xeon).", "r²SCAN+rVV10 force constants in VASP, 4 runs (100 to 102 atoms): 979 to 1,251 s each on 16 vCPUs (AMD EPYC, Intel Xeon).", "r²SCAN+rVV10 elastic constants in VASP, 6 runs (98 to 102 atoms): 1,586 to 2,411 s each on 16 vCPUs (AMD EPYC, Intel Xeon).", "HSE06 levels in VASP, 4 runs (100 to 102 atoms): 174 to 233 s each on 16 vCPUs (AMD EPYC).", "r²SCAN optical spectrum in VASP, 4 runs (100 to 102 atoms): 455 to 1,241 s each on 16 vCPUs (AMD EPYC, Intel Xeon)."]}